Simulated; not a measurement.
{"formula": "Ba2MnPt4Sb3", "space_group": "P-4m2", "property": "relaxed structure and formation energy", "method": {"name": "r²SCAN", "program": "our DFT code", "known_error": "On magnetic metals in our tests, it missed measured formation enthalpies by 0.08 eV per atom and volumes by 2% on average. Its competing phases and elements may have used any of our builds. Put on one zero, their energies agreed within 0.13 meV per atom in nine of ten, but about one magnetic run in fifty ended in another state."}, "notes": ["A learned potential took the relaxation's first steps, and DFT finished it. No distortion of lower symmetry was looked for, except any that an order of spins or orbitals brings, so the crystal may be unstable against one.", "The values with spin–orbit coupling rest on a further run, with no atom moved and the spins started along c. All the others leave it out. In our tests on six compounds, our DFT code and VASP differed by 0.01 eV per atom on average in the coupling's effect on the formation energy.", "The hull is built from a list of measured and predicted phases of these elements, in the same method. Most of those were relaxed by a learned potential and then loosely by DFT, which in a few left the potential's cell as it was.", "In our tests the cohesive energies of 22 transition metals missed by 0.4 eV per atom on average, and a compound carries its elements' errors in proportion.", "The states at the Fermi level are averaged over about 0.1 eV.", "A label such as Pt1 counts that element's sites, in the structure's order.", "Our list of phases has no other structure of this formula, so none was compared.", "r²SCAN can give a metal moments that are too large, or that the real one lacks, and can choose the wrong order."], "structure": {"cell": {"a": 4.714, "c": 10.62}, "sites": [["Ba", "2g", 0, 0.5, 0.2521], ["Mn", "1a", 0, 0, 0], ["Pt", "1c", 0.5, 0.5, 0.5], ["Pt", "1d", 0, 0, 0.5], ["Pt", "2g", 0, 0.5, 0.8818], ["Sb", "1b", 0.5, 0.5, 0], ["Sb", "2g", 0, 0.5, 0.6252]], "relaxed_in": "r²SCAN", "before_relaxation": {"source": "a calculated one from the Alexandria database", "space_group": "P-4m2", "cell": {"a": 4.731, "c": 10.723}, "sites": [["Ba", "2g", 0, 0.5, 0.2516], ["Mn", "1a", 0, 0, 0], ["Pt", "1c", 0.5, 0.5, 0.5], ["Pt", "1d", 0, 0, 0.5], ["Pt", "2g", 0, 0.5, 0.8797], ["Sb", "1b", 0.5, 0.5, 0], ["Sb", "2g", 0, 0.5, 0.6262]]}}, "values": {"formation_energy_eV_per_atom": -0.867, "energy_above_hull_meV_per_atom": 62, "cohesive_energy_eV_per_atom": 4.63, "band_gap_eV": 0.0, "states_at_fermi_level_per_eV_per_atom": 0.43, "unenhanced_sommerfeld_coefficient_mJ_per_K2_per_mol_of_atoms": 1.0, "density_g_per_cm3": 10.38, "volume_Å3_per_atom": 23.59, "magnetic_order": "antiferromagnetic", "kind_of_order_is_decided_in_this_method": true, "net_moment_μB_per_formula_unit": 0.0, "formation_energy_with_spin_orbit_eV_per_atom": -0.835, "band_gap_with_spin_orbit_eV": 0.0, "states_at_fermi_level_with_spin_orbit_per_eV_per_atom": 0.43, "dimensions_of_bonding": 3, "is_polar": false, "nearest_neighbours_Å": {"Mn–Pt": 2.67, "Pt–Sb": 2.67, "Ba–Pt": 3.53}, "neighbours": {"Ba": "8 Pt (4 at 3.53 and 4 at 3.62 Å), 2 Mn at 3.57 Å and 6 Sb (2 at 3.57 and 4 at 3.58 Å) [1 more Sb at 3.96 Å]", "Mn": "4 Pt at 2.67 Å, 4 Sb at 3.33 Å and 4 Ba at 3.57 Å", "Pt1 and Pt2": "4 Sb at 2.71 Å, 4 Pt at 3.33 Å and 4 Ba at 3.53 Å", "Pt3": "2 Mn at 2.67 Å, 3 Sb (2 at 2.67 and 1 at 2.73 Å) and 4 Ba at 3.62 Å", "Sb1": "4 Pt at 2.67 Å, 4 Mn at 3.33 Å and 4 Ba at 3.57 Å", "Sb2": "5 Pt (4 at 2.71 and 1 at 2.73 Å) and 4 Ba at 3.58 Å [1 more Ba at 3.96 Å]"}, "lowest_mixture_of_other_formulas": [{"formula": "BaPt2Sb2", "space_group": "C2/m", "share_of_atoms": 0.5, "formation_energy_eV_per_atom": -0.897, "structure_is_from": "our own calculations"}, {"formula": "BaPtSb", "space_group": "P-6m2", "share_of_atoms": 0.3, "formation_energy_eV_per_atom": -1.094, "structure_is_from": "the Materials Project"}, {"formula": "MnPt", "space_group": "P4/mmm", "share_of_atoms": 0.2, "formation_energy_eV_per_atom": -0.76, "structure_is_from": "the Materials Project"}], "energy_above_that_mixture_meV_per_atom": 62}, "notes_on_the_results": {"notes": ["The formation energy is relative to bcc Ba, antiferromagnetic δ-Mn (lower in r²SCAN than its usual form), fcc Pt and rhombohedral Sb."]}, "run_times": {"relaxation_and_ground_state": ["The learned potential PET-OMat, first guess at the structure, which DFT may not use (10 atoms): 8 s on 4 vCPUs (Intel Xeon).", "Our DFT code, r²SCAN single point, 5 runs (10 atoms, spin-polarised): from 18 s (75 k-points) to 57 s (256 k-points, light settings) on 4 vCPUs (Intel Xeon), summing to 2.8 min.", "Our DFT code, r²SCAN single point, 7 runs (spin-polarised): from 27 s (10 atoms, 384 k-points) to 51 s (20 atoms, 128 k-points, light settings) on 16 vCPUs (Intel Xeon), summing to 4.7 min.", "Our DFT code, r²SCAN relaxation, 2 runs (spin-polarised, 5 steps): 28 s (10 atoms, 192 k-points) and 85 s (20 atoms, 96 k-points) on 16 vCPUs (Intel Xeon).", "Our DFT code, r²SCAN single point with band energies (20 atoms, 192 k-points, bands at 78 k-points, spin-polarised): 2.5 min on 16 vCPUs (Intel Xeon).", "Our DFT code, r²SCAN single point with density of states (20 atoms, 75 k-points, 600-point k-mesh for the density of states, spin-polarised): 2.2 min on 16 vCPUs (Intel Xeon).", "Our DFT code, r²SCAN+SOC single point with density of states (20 atoms, 75 k-points, 600-point k-mesh for the density of states): 2.8 min on 16 vCPUs (Intel Xeon).", "Together these used 3.9 vCPU-hours."]}}